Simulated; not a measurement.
{"formula": "SrFe4Sb12", "space_group": "Im-3", "property": "Mössbauer parameters", "of": {"nucleus": "121Sb"}, "method": {"name": "r²SCAN", "program": "dft", "known_error": "In our tests its isomer shifts missed 16 measured ones by 0.5 mm/s on average, and its quadrupole couplings missed 83 measured ones of various elements, three of them Sb's, by 10% in the median."}, "notes": ["The parameters are for atoms at rest. Velocities are for the γ ray of 37.13 keV. The coupling is eQVzz, for the ground level's tabulated quadrupole moment Q of −543 mb (Stone, IAEA, INDC(NDS)-0833, 2021).", "The hyperfine field rests on the calculated magnetic order, leaves out its orbital and dipolar parts, and isn't given as a value. At Sb in Pd₂MnSb it was 15% too large (Phys. Rev. C 13, OSTI 7362589).", "The isomer shift is against InSb, from the density at the nucleus by a straight line that is fitted to the measured shifts of 16 sites. In our tests that line put InSb itself at +0.47 mm/s, and not at zero. How well it ranks similar crystals hasn't been tested.", "Spin–orbit coupling is left out, which can move the gradients at and beside Sb. In our tests it moved some heavy elements' by next to nothing, and Bi's in Bi₂Se₃ by over half.", "The gradients are those of the magnetic state, whose order, uneven filling of the orbitals or slight distortion can give a site a gradient or an asymmetry that the structure's symmetry forbids.", "The remaining notes are on the crystal's structure and ground state.", "r²SCAN puts the magnetic metals Cr, Fe and Co too low in energy beside many of their compounds, so one that has been made can seem unstable, most of all where that element is among its competing phases.", "r²SCAN can give a metal moments that are too large, or that the real one lacks, and can choose the wrong order."], "values": {"sites": {"Sb": {"isomer_shift_mm_per_s": -0.64, "quadrupole_coupling_mm_per_s": 7.72, "Vzz_1e21_V_per_m2": -17.6, "asymmetry": 0.4, "Vzz_axis": "along ⟨100⟩", "contact_hyperfine_field_T": null}}}, "structure": {"cell": {"a": 9.224}, "sites": [["Sr", "2a", 0, 0, 0], ["Fe", "8c", 0.25, 0.25, 0.25], ["Sb", "24g", 0, 0.1606, 0.3381]], "relaxed_in": "r²SCAN", "starting_structure": "a calculated one from the Materials Project"}, "ground_state": {"method": "r²SCAN", "program": "dft", "energy_above_hull_meV_per_atom": 41, "magnetic_order": "antiferromagnetic"}, "notes_on_the_results": {"notes": ["At Sb the calculation gives a contact hyperfine field of zero.", "By Löwdin's projections, Sb's valence shell holds 1.69 s and 3.35 p electrons, of which the p orbital along the axis of Vzz holds 1.22 electrons, and the two across it 1.07 each on average. These counts move charge from anions to cations, so they compare only between sites with like neighbours, and to about 0.03 electron. In our tests an imbalance of under 0.2 electron followed the gradient poorly. In a few test crystals an s electron was worth about −19 mm/s of shift, and a p electron +1."]}, "run_times": {"this_property": ["r²SCAN single point with electric field gradients, 2 runs (34 atoms, spin-polarised): 37 s (5×5×5 k-mesh) and 48 s (128 k-points) on 16 vCPUs (AMD EPYC).", "r²SCAN single point (34 atoms, 128 k-points, spin-polarised): 61 s on 16 vCPUs (AMD EPYC).", "Together these used 39 vCPU-minutes."]}}